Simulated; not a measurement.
{"formula": "Pb3Zn3V2TeO14", "space_group": "P321", "property": "band gap under pressure", "method": {"name": "r²SCAN, from cells of slightly less and more volume with the shape and atoms relaxed, at 0 K", "program": "dft", "known_error": "In our tests of r²SCAN on nine mostly stiff crystals without moments, the gap's dE/d ln V was on average 1.0 eV from the measured one and its dE/dP 7 meV per GPa, though a soft crystal's error per GPa can be many times that."}, "notes": ["The slopes leave out spin–orbit coupling, which can change them.", "The remaining notes are on the crystal's structure and ground state.", "In our tests on thirteen oxides of pentavalent V, the gap in r²SCAN was from 13% narrower than the measured one to 30% wider, and more often wider.", "With spin–orbit coupling a gap in r²SCAN is usually too narrow, so it needn't be nearer the real one than the gap without."], "caution": "Some of these results are doubtful; see the notes after them.", "structure": {"cell": {"a": 8.637, "c": 5.189}, "sites": [["Pb", "3e", 0.393, 0, 0], ["Zn", "3f", 0.7572, 0, 0.5], ["V", "2d", "1/3", "2/3", 0.5492], ["Te", "1a", 0, 0, 0], ["O", "2d", "1/3", "2/3", 0.2263], ["O", "6g", 0.0873, 0.2101, 0.2131], ["O", "6g", 0.1917, 0.7355, 0.6714]], "relaxed_in": "r²SCAN", "starting_structure": "a measured one from the Crystallography Open Database"}, "values": {"gap_slope_with_pressure_meV_per_GPa": -36.0, "gap_slope_with_log_volume_eV": 2.37, "least_direct_gap_slope_with_log_volume_eV": null, "hydrostatic_bulk_modulus_GPa": 65.9}, "ground_state": {"method": "r²SCAN", "program": "dft", "energy_above_hull_meV_per_atom": 0, "band_gap_eV": 3.49, "band_gap_with_spin_orbit_eV": 3.24, "magnetic_order": "none"}, "notes_on_the_results": {"notes": ["With 2% less and more volume (steps of 0.02 in ln V), and the shape and atoms relaxed, the pressure changes by +1.37 and −1.27 GPa, which is a bulk modulus of 65.9 GPa. Each 1% of volume changes a by 0.42% and c by 0.15%.", "The r²SCAN gap changes by −49 meV when squeezed and by +45 meV when stretched, so dE/d ln V is 2.37 eV and dE/dP is −36.0 meV per GPa.", "The least direct gap changes by −57 meV when squeezed and by +47 meV when stretched. Those make no single slope. The squeezed side alone gives a dE/d ln V of 2.86 eV and the stretched side 2.37, and neither counts as a result."]}, "run_times": {"this_property": ["r²SCAN relaxation in a fixed cell, 5 runs (23 atoms, 144 k-points): from 25 s (3 steps) to 38 s (6 steps) on 16 vCPUs (AMD EPYC), summing to 2.6 min.", "r²SCAN single point with band energies, 3 runs (23 atoms, 36 k-points, bands at 16 k-points): 46 to 50 s each on 4 vCPUs (AMD EPYC), summing to 2.4 min.", "Together these used 51 vCPU-minutes."]}}